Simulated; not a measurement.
{"formula": "As2Se2S", "space_group": "C2/m", "property": "electronic permittivity and Born charges", "method": {"name": "HSE06 perturbation theory, with the ions held, on the structure from r²SCAN+rVV10", "program": "dft", "known_error": "In our tests of HSE06 on 19 crystals without moments, the electronic permittivity was typically 2% from the measured one, and at worst 35% too low."}, "notes": ["Those differ slightly, which adds to the error of any difference between the runs, and can by itself fail a check.", "The structure's stability wasn't tested in HSE06."], "caution": "Some of these results are doubtful; see the notes after them.", "values": {"electronic_permittivity": null, "refractive_index": null, "principal_refractive_indices": null, "birefringence": null, "reflectance_below_the_gap": null, "electronic_polarisability_Å3_per_formula_unit": null, "electronic_permittivity_tensor": null, "born_charges_e": null}, "structure": {"cell": {"a": 20.328, "b": 3.684, "c": 6.697, "beta": 108.7}, "sites": [["As", "4i", 0.1452, 0, 0.3189], ["As", "4i", 0.3272, 0, 0.1258], ["Se", "4i", 0.0879, 0, 0.9375], ["Se", "4i", 0.4243, 0, 0.597], ["S", "4i", 0.2545, 0, 0.7811]], "relaxed_in": "r²SCAN+rVV10", "starting_structure": "a calculated one from the Alexandria database"}, "ground_state": {"method": "r²SCAN+rVV10", "program": "dft", "energy_above_hull_meV_per_atom": 39, "magnetic_order": "none"}, "notes_on_the_results": {"notes": ["The numbers that follow are only as calculated, and are too unsure to count as results. The response to a field didn't converge with the k-points of our usual mesh, and no finer one was run.", "Electronic permittivity ε∞, with the ions held: 15.88 along b, and from 7.38 to 11.74 in the plane of a and c, with a mean of 11.67. Well below the gap and above the vibrations, the mean gives a refractive index of 3.416, and the birefringence is 1.268.", "Born charges in e, as means over directions: As1 +3.06 (principal values +0.60, +3.89 and +4.68), As2 +4.72 (principal values +2.66, +4.14 and +7.35), Se1 −2.21 (principal values −3.76, −2.36 and −0.51), Se2 −2.17 (principal values −3.73, −2.23 and −0.56), S −3.39 (principal values −4.54, −3.46 and −2.17).", "Where the gap without exact exchange is narrow or closed, as it is here, HSE06's electronic permittivity can be far off.", "The remaining notes are on the crystal's structure and ground state.", "The crystal's relaxation moved far from the starting structure.", "Another structure of this formula, one from our own calculations in space group P1, whose strongest bonds, judged by their lengths, form layers, lies 38 meV per atom below the crystal.", "At its size, the gap in r²SCAN+rVV10 is typically 20 to 40% too narrow, by our tests, and can be under half the real one."]}, "run_times": {"this_property": ["HSE06 single point (10 atoms, 36 k-points): 21 s on 16 vCPUs (AMD EPYC).", "HSE06 DFPT permittivity and Born charges with their ground state (10 atoms, 36 k-points): 8.6 min on 32 vCPUs (AMD EPYC).", "r²SCAN DFPT permittivity and Born charges with their ground state (10 atoms, 36 k-points): 72 s on 16 vCPUs (AMD EPYC).", "r²SCAN DFPT permittivity and Born charges with their ground state (10 atoms, 135 k-points, 600-point k-mesh for the density and further k-points of its own for the field's response): 2.6 min on 16 vCPUs (AMD EPYC).", "Together these used 5.7 vCPU-hours."]}}